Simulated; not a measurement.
{"formula": "C16H10F2O3", "space_group": "P-1", "property": "orbital make-up of the electronic states", "method": {"name": "r²SCAN+rVV10, with Löwdin's projections of the states", "program": "our DFT code", "known_error": "In our tests on 61 crystals, our DFT code and VASP agreed within 0.05 eV on a centre and 1 point on a share nine times in ten, but another choice of orbitals often changes a share by 10 to 60% of itself, and typically moves a centre by 0.1 eV, or by 0.3 for an early metal's d and 0.7 for a metal's p."}, "notes": ["Our DFT code projects the states on free atoms' orbitals, made orthogonal by Löwdin's method, and our own script averages over energy, so counts and shares are approximate.", "A shell's centre is the mean energy of the middle 80% of its filled states, over all its element's atoms, and its marks are the means around their 10% and 90% points. Its count includes its share of the bonds, so a formally empty shell has one too.", "What a shell has below the lowest energy that is counted, as in the 2s bands of N, O and F, is left out, so its count can be short.", "Energies are from the valence-band top, and states are counted down to −12 eV. A shell may have gaps between its marks, so its centre is a mean and needn't be a level. Weight in a distant band can pull a mark far out, and the centre too.", "The shares of the highest filled and the lowest empty state are means over any states that are degenerate with them. Those within 0.3 eV can differ, since a flatter band nearby can outweigh that state.", "The rest of the states lies in shells that aren't named, such as most elements' outer s, or in no orbital, as between the atoms.", "The remaining notes are on the crystal's structure and ground state.", "In a crystal of molecules, the gap in r²SCAN+rVV10 was typically 35 to 45% narrower than by G₀W₀ in our tests."], "structure": {"cell": {"a": 6.867, "b": 8.427, "c": 10.227, "alpha": 92.78, "beta": 103.32, "gamma": 93.83}, "sites": [["C", "2i", 0.0013, 0.3075, 0.0694], ["C", "2i", 0.0186, 0.785, 0.8234], ["C", "2i", 0.0903, 0.2692, 0.3127], ["C", "2i", 0.1076, 0.7385, 0.0601], ["C", "2i", 0.1456, 0.9254, 0.8487], ["C", "2i", 0.1662, 0.1783, 0.4158], ["C", "2i", 0.2168, 0.5017, 0.454], ["C", "2i", 0.234, 0.6674, 0.4593], ["C", "2i", 0.2359, 0.8773, 0.085], ["C", "2i", 0.2521, 0.9706, 0.9791], ["C", "2i", 0.2754, 0.2391, 0.5484], ["C", "2i", 0.2967, 0.4141, 0.5646], ["C", "2i", 0.3364, 0.7513, 0.5771], ["C", "2i", 0.3653, 0.3739, 0.8765], ["C", "2i", 0.4024, 0.5016, 0.6846], ["C", "2i", 0.419, 0.6667, 0.6866], ["H", "2i", 0.1049, 0.4133, 0.0886], ["H", "2i", 0.0932, 0.6657, 0.1423], ["H", "2i", 0.166, 0.9963, 0.7666], ["H", "2i", 0.1692, 0.7284, 0.3708], ["H", "2i", 0.2605, 0.2777, 0.8206], ["H", "2i", 0.2844, 0.4713, 0.9072], ["H", "2i", 0.3243, 0.9112, 0.186], ["H", "2i", 0.3511, 0.0786, 0.998], ["H", "2i", 0.3523, 0.8808, 0.5856], ["H", "2i", 0.4609, 0.3293, 0.9648], ["O", "2i", 0.1166, 0.4298, 0.3326], ["O", "2i", 0.3437, 0.1484, 0.6359], ["O", "2i", 0.4971, 0.4324, 0.7959], ["F", "2i", 0.1461, 0.0189, 0.3949], ["F", "2i", 0.4771, 0.2519, 0.1995]], "relaxed_in": "r²SCAN+rVV10", "starting_structure": "a measured one from the Crystallography Open Database"}, "values": {"filled_shells": {"C 2p": {"electrons_per_atom": 2.6, "centre_eV": -5.13, "lower_mark_eV": -9.6, "upper_mark_eV": -1.0}, "H 1s": {"electrons_per_atom": 0.7, "centre_eV": -5.6, "lower_mark_eV": -9.6, "upper_mark_eV": -2.8}, "O 2p": {"electrons_per_atom": 4.2, "centre_eV": -4.22, "lower_mark_eV": -8.1, "upper_mark_eV": -0.7}, "F 2p": {"electrons_per_atom": 5.2, "centre_eV": -6.18, "lower_mark_eV": -9.2, "upper_mark_eV": -3.5}}, "shares_within_0.3_eV_of_the_valence_band_top_percent": {"C 2p": 69, "O 2p": 21, "F 2p": 7, "the rest": 2}, "shares_within_0.3_eV_of_the_conduction_band_bottom_percent": {"C 2p": 76, "O 2p": 20, "the rest": 4}, "shares_of_the_highest_filled_state_percent": {"C 2p": 71, "O 2p": 20, "F 2p": 7, "the rest": 2}, "shares_of_the_lowest_empty_state_percent": {"C 2p": 75, "O 2p": 21, "the rest": 4}}, "ground_state": {"method": "r²SCAN+rVV10", "program": "our DFT code", "energy_above_hull_meV_per_atom": 305, "magnetic_order": "none"}, "notes_on_the_results": {"notes": ["The remaining notes are on the crystal's structure and ground state.", "Its volume ends 5% smaller than in the measured structure from which it began. The calculation leaves out thermal and zero-point expansion."]}, "run_times": {"this_property": ["Our DFT code, r²SCAN+rVV10 single point with density of states (62 atoms, 36 k-points, 378-point k-mesh for the density of states): 4.2 min on 16 vCPUs (Intel Xeon)."]}}